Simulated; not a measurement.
{"formula": "GeI2", "space_group": "P-3m1", "property": "phonon spectrum", "method": {"name": "harmonic phonons by finite displacements in r²SCAN+rVV10", "program": "The DFT code for the forces and phonopy 4.13 for the interpolation, with our own scripts for the force constants and sums", "known_error": "In our tests of r²SCAN on insulators without moments, the highest optical frequency at Γ, without any longitudinal shift, was typically 1.3% from the measured one (91 crystals) and the entropy at 298 K 1.2% (62), with nine in ten within about 6 and 4%, but one soft polar mode was 30% too low."}, "notes": ["The force constants are from frozen waves at 8 distinct wavevectors, on a superlattice that is at least 13 Å across.", "The LO–TO splitting is from Born charges and ε∞ found by perturbation theory with r²SCAN.", "The optical frequencies at Γ are without the shift of the longitudinal modes.", "The sums over the modes are given whether or not the crystal survives to each temperature, and leave out anharmonicity and thermal expansion.", "An instability between the calculated wavevectors could be missed, as could a weak one to a uniform strain.", "The Debye temperature is that of a Debye spectrum with the same mean frequency, and can lie far from the usual one, which rests on the sound waves.", "The dispersion's lines are in the reciprocal axes of the conventional cell, and run from Γ up to the wave that doubles the primitive cell. A point with * is interpolated, which is least sure for the lowest branches, and can make a real mode imaginary. At ζ = 0 the longitudinal modes have their shift for that direction.", "The values leave out spin–orbit coupling.", "The remaining notes are on the crystal's structure and ground state.", "The gap of a halide in r²SCAN+rVV10 is typically 25 to 35% too narrow, by our tests.", "With spin–orbit coupling a gap in r²SCAN+rVV10 is usually too narrow, so it needn't be nearer the real one than the gap without."], "values": {"has_imaginary_modes": false, "highest_frequency_cm-1": 188, "optical_frequencies_at_gamma_cm-1": [60, 60, 86, 86, 105, 175], "highest_longitudinal_frequency_at_gamma_cm-1": 187, "frequencies_at_zone_boundary_cm-1": {"A": [17, 17, 36, 67, 67, 84, 84, 98, 188], "L": [44, 46, 55, 60, 71, 85, 88, 100, 161], "M": [48, 52, 58, 59, 70, 82, 89, 98, 164]}, "dispersion_cm-1": {"(ζ, 0, 0)": {"ζ = 0": [0, 0, 0, 60, 86, 86, 105, 161, 175], "ζ = 1/8*": [14, 21, 35, 60, 84, 84, 102, 159, 166], "ζ = 1/4": [31, 37, 56, 58, 79, 85, 98, 131, 164], "ζ = 3/8*": [47, 48, 55, 64, 72, 85, 96, 99, 165], "ζ = 1/2": [48, 52, 58, 59, 70, 82, 89, 98, 164]}, "(ζ, ζ, 0)": {"ζ = 0": [0, 0, 0, 60, 86, 86, 105, 161, 175], "ζ = 1/6*": [31, 48, 59, 62, 80, 84, 95, 131, 155], "ζ = 1/4": [43, 50, 63, 64, 85, 89, 94, 108, 143], "ζ = 1/3*": [40, 53, 63, 63, 90, 90, 97, 121, 121], "ζ = 1/2": [48, 52, 58, 59, 70, 82, 89, 98, 164]}, "(0, 0, ζ)": {"ζ = 0": [0, 0, 0, 60, 60, 86, 86, 105, 187], "ζ = 1/8*": [7, 7, 13, 61, 61, 86, 86, 104, 188], "ζ = 1/4*": [12, 12, 24, 63, 63, 85, 85, 102, 188], "ζ = 3/8*": [16, 16, 32, 66, 66, 84, 84, 99, 188], "ζ = 1/2": [17, 17, 36, 67, 67, 84, 84, 98, 188]}}, "density_of_states": {"bin_width_cm-1": 10, "percent_of_modes": [0, 1, 3, 5, 11, 14, 12, 4, 18, 13, 3, 2, 2, 2, 3, 5, 3, 0, 0]}, "mean_frequency_cm-1": 81, "mean_frequency_by_element_cm-1": {"Ge": 96, "I": 74}, "debye_temperature_of_the_mean_frequency_K": 156, "widest_gap_cm-1": 0, "zero_point_energy_meV_per_atom": 15.1, "vibrational_free_energy_meV_per_atom": {"50 K": 13, "100 K": 3, "200 K": -32, "298 K": -79, "600 K": -269, "1000 K": -581}, "vibrational_entropy_J_per_K_mol_atoms": {"50 K": 11.7, "100 K": 25.2, "200 K": 41.3, "298 K": 51.0, "600 K": 68.3, "1000 K": 81.0}, "isochoric_heat_capacity_J_per_K_mol_atoms": {"50 K": 16.2, "100 K": 22.0, "200 K": 24.1, "298 K": 24.6, "600 K": 24.8, "1000 K": 24.9}, "isochoric_specific_heat_at_298_K_J_per_g_K": 0.226, "mean_on_site_force_constant_N_per_m": {"Ge": 48, "I": 47}, "rms_displacement_along_one_axis_at_298_K_Å": {"Ge": 0.162, "I": 0.14}, "rms_displacement_along_one_axis_at_0_K_Å": {"Ge": 0.057, "I": 0.046}, "rms_displacement_by_axis_at_298_K_Å": {"Ge": {"c": 0.18, "perpendicular to c": 0.153}, "I": {"c": 0.142, "perpendicular to c": 0.139}}}, "measured": ["Measured: standard entropy 32 cal/(mol K) (298.15 K)."], "structure": {"cell": {"a": 4.223, "c": 6.895}, "sites": [["Ge", "1a", 0, 0, 0], ["I", "2d", "1/3", "2/3", 0.2534]], "relaxed_in": "r²SCAN+rVV10", "starting_structure": "a calculated one from the Materials Cloud three-dimensional crystals database, as copied in the data set Massive Atomic Diversity"}, "ground_state": {"method": "r²SCAN+rVV10", "program": "dft", "energy_above_hull_meV_per_atom": 0, "magnetic_order": "none"}, "notes_on_the_results": {"notes": ["The zone's boundary is listed only where a wave doubles the cell. The softest mode there has 68% of its kinetic energy on I and 32% on Ge, and moves the atoms mostly perpendicular to c. Ge moves furthest.", "The spectrum has no gap wider than 6 cm⁻¹."]}, "run_times": {"this_property": ["r²SCAN+rVV10 single point, 15 runs: from 9 s (3 atoms, 288 k-points) to 34 s (6 atoms, 144 k-points) on 4 vCPUs (AMD EPYC), summing to 6.2 min.", "r²SCAN+rVV10 single point, 12 runs (12 atoms, 72 k-points): 15 to 25 s each on 16 vCPUs (AMD EPYC), summing to 3.7 min.", "r²SCAN DFPT permittivity and Born charges with their ground state (3 atoms, 196 k-points, further k-points of its own for the field's response): 13 s on 4 vCPUs (AMD EPYC).", "phonopy, phonon spectrum and thermal properties from given force constants (3 atoms): 3 s on 4 vCPUs (Intel Xeon).", "phonopy, phonon density of states from given force constants (3 atoms): 2 s on 4 vCPUs (Intel Xeon).", "phonopy, phonon dispersion from given force constants (3 atoms): 2 s on 4 vCPUs (Intel Xeon).", "Together these used 86 vCPU-minutes."]}}